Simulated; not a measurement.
{"material": "AuZn on 4H-SiC(0001)", "family": "contacts to silicon carbide", "design": {"semiconductor": "4H-SiC", "face": "(0001)", "contact": "AuZn"}, "name": "AuZn on 4H-SiC(0001)", "semiconductor": "4H-SiC", "semiconductor_face": "(0001)", "contact": "AuZn", "contact_structure": "relaxed from COD 1510322", "contact_space_group": "Pm-3m", "spin": "none, so any magnetic order is left out", "terminating_element": null, "segregated_element": null, "method": "Periodic cells of alternating semiconductor and contact, each with two interfaces and its own orientation of the contact, which takes the strain. The learned potential PET-MAD chose each cell's endings and arrangement. Our DFT code then relaxed all but the semiconductor's middle in r²SCAN (PAW, 480 eV). A barrier joins r²SCAN's Fermi level to the bulk's HSE06 band edges through the electrostatic potential in that middle, with spin–orbit coupling in the valence edge. It is the named face's, and the interface energy is the mean of that face's and the opposite one's. The interface energy is against the bulk semiconductor and the strained contact, whose strain energy is the learned potential's, at the chemical potentials given, which are in the middle of any range that is left free, and against the pure element for any added atoms. That with no reservoir has each cell at the potentials that favour it least, of those that the two crystals allow. A relaxation has settled once its forces are under 0.12 eV/Å and the next step promises under 0.03 eV, or once they are under 0.35 eV/Å and two steps have gained under 0.03 eV.", "check_against_measurements": {"summary": "This method failed its comparison with measurements on such contacts. Against 8 published barriers of cleanly laid or reacted contacts on bare 6H-SiC, it was 0.39 eV off (root mean square), and 0.18 eV too high on average. Seven more, on oxygen-covered 3C-SiC, were 0.71 eV too low. Over all 15, the difference between two contacts was 0.51 eV off, which is worse than the 0.41 eV of predicting none, and had the right sign in only 12 of 23 pairs that differ by 0.2 eV or more. Most compounds, and interface energies, are unchecked. The calculated gaps are 0.11 to 0.14 eV under the measured ones in Hara's thesis (Kyoto University). So these values are this method's, and aren't known to be a real contact's.", "properties": {}}, "notes": ["on this polar face the barrier is rough, as the potential's slope in the semiconductor's middle is followed in a straight line to the face", "every interface is clean and at 0 K; the search lets the outer 3 to 4 Å of each crystal mix, which for a reactive metal can take up most or all of the contact, as that may be only 11 Å thick", "the search is short and can miss the lowest arrangement, and the barriers have no image lowering or band bending", "the k-mesh is shifted to leave out the zone's centre, so states at a band's very edge aren't sampled; a negative barrier means that the Fermi level lies in the band, and its size is rough", "VASP supplied the band edges' small steps from the k-mesh to the true extrema, and the spin–orbit shift", "the search could add or remove outer atoms, so the element that meets the contact needn't be the one that usually ends this face"], "caution": "Some of these results are doubtful; see the notes after them.", "electron_barrier_eV": 1.57, "hole_barrier_eV": 1.56, "hse06_band_gap_eV": 3.14, "interface_energy_J_per_m2": 1.58, "interface_energy_with_no_reservoir_J_per_m2": 1.76, "values_are": "means over the cells", "cells_without_a_result": 0, "barrier_standard_error_eV": 0.16, "barrier_standard_error_is": "from the 0.27 eV by which such a contact's cells usually scatter", "chemical_potentials_against_the_elements_eV": {"Si": -0.36, "C": -0.36, "Au": -0.22, "Zn": -0.22}, "cells": [{"contact_face": "(110)", "contact_strains_percent": [6.8, -4.3], "area_angstrom2": 57.4, "formula": "C63Au27Si63Zn28", "electron_barrier_eV": 1.54, "hole_barrier_eV": 1.59, "interface_energy_J_per_m2": 1.63, "rough_electron_barrier_at_the_opposite_face_eV": 2.9, "k_mesh": [6, 4, 1], "largest_force_eV_per_angstrom": 0.05, "relaxation_settled": true, "thickest_mixed_layer_angstrom": 0.0, "contact_atoms": 55, "contact_atoms_over_3.6_angstrom_from_the_semiconductors": 40, "structure_from_the_learned_potential": {"lattice_angstrom": [[0.0, 5.327, 0.0], [-10.765, -2.664, 0.0], [2.027, 2.521, 38.428]], "species": ["Zn", "Au", "Zn", "Zn", "Zn", "Au", "Au", "Au", "Au", "Au", "Au", "Zn", "Zn", "Zn", "Zn", "C", "C", "C", "C", "C", "C", "C", "Si", "Si", "Si", "Si", "Si", "Si", "Si", "C", "C", "C", "C", "C", "C", "C", "Si", "Si", "Si", "Si", "Si", "Si", "Si", "C", "C", "C", "C", "C", "C", "C", "Si", "Si", "Si", "Si", "Si", "Si", "Si", "C", "C", "C", "C", "C", "C", "C", "Si", "Si", "Si", "Si", "Si", "Si", "Si", "C", "C", "C", "C", "C", "C", "C", "Si", "Si", "Si", "Si", "Si", "Si", "Si", "C", "C", "C", "C", "C", "C", "C", "Si", "Si", "Si", "Si", "Si", "Si", "Si", "C", "C", "C", "C", "C", "C", "C", "Si", "Si", "Si", "Si", "Si", "Si", "Si", "C", "C", "C", "C", "C", "C", "C", "Si", "Si", "Si", "Si", "Si", "Si", "Si", "C", "C", "C", "C", "C", "C", "C", "Si", "Si", "Si", "Si", "Si", "Si", "Si", "Zn", "Zn", "Zn", "Zn", "Au", "Au", "Au", "Au", "Au", "Au", "Zn", "Au", "Zn", "Au", "Zn", "Zn", "Au", "Zn", "Au", "Zn", "Au", "Zn", "Au", "Zn", "Au", "Zn", "Au", "Zn", "Au", "Zn", "Au", "Zn", "Au", "Zn", "Au", "Zn", "Au", "Zn", "Au", "Zn"], "cartesian_positions_angstrom": [[-1.048, 2.904, -14.895], [-6.334, 1.645, -14.748], [-6.581, -1.082, -14.718], [-3.684, 1.27, -14.546], [-9.294, 1.74, -14.499], [-9.333, -0.911, -14.528], [-1.214, 0.206, -14.504], [-3.857, 3.897, -14.436], [-7.79, 2.718, -12.536], [-6.06, 0.061, -12.482], [-1.758, 2.43, -12.525], [-2.962, -0.166, -12.338], [-4.889, 2.676, -12.348], [-10.618, -2.474, -12.329], [-8.906, 0.167, -12.274], [-3.074, -0.015, -10.368], [-4.63, 2.654, -10.37], [-10.759, -2.659, -10.364], [-1.546, 2.656, -10.377], [-7.699, 2.668, -10.343], [-6.149, -0.009, -10.329], [-9.222, 0.012, -10.337], [-1.533, 4.436, -9.817], [-3.089, 1.766, -9.816], [-4.61, -0.902, -9.798], [-10.764, -0.882, -9.809], [-6.158, 1.774, -9.789], [-7.693, -0.889, -9.778], [-9.232, 1.782, -9.777], [-1.536, 4.434, -7.886], [-3.081, 1.77, -7.884], [-4.612, -0.894, -7.873], [-10.766, -0.887, -7.88], [-6.156, 1.774, -7.866], [-9.23, 1.777, -7.861], [-7.689, -0.889, -7.859], [-1.54, 0.884, -7.27], [-3.074, 3.546, -7.265], [-4.615, 0.884, -7.262], [-10.768, 0.886, -7.258], [-6.15, 3.549, -7.253], [-9.23, -1.775, -7.254], [-7.691, 0.888, -7.25], [-1.537, 0.886, -5.352], [-9.228, -1.775, -5.344], [-10.765, 0.888, -5.347], [-6.15, 3.551, -5.343], [-7.689, 0.888, -5.341], [-3.074, 3.55, -5.35], [-4.612, 0.887, -5.348], [-10.766, -0.888, -4.735], [-7.689, -0.889, -4.733], [-9.228, 1.775, -4.734], [-4.612, -0.889, -4.736], [-6.15, 1.775, -4.734], [-1.537, 4.438, -4.736], [-3.074, 1.774, -4.737], [-10.765, -0.888, -2.836], [-7.69, -0.888, -2.836], [-9.227, 1.776, -2.836], [-4.614, -0.888, -2.836], [-6.152, 1.776, -2.836], [-1.538, 4.44, -2.836], [-3.076, 1.776, -2.836], [-9.227, 0.0, -2.205], [-6.152, 0.0, -2.205], [-7.69, 2.664, -2.205], [-3.076, 0.0, -2.205], [-4.614, 2.664, -2.205], [0.0, 0.0, -2.205], [-1.538, 2.664, -2.205], [-9.227, 0.0, -0.312], [-6.152, 0.0, -0.312], [-7.69, 2.664, -0.312], [-3.076, 0.0, -0.312], [-4.614, 2.664, -0.312], [0.0, 0.0, -0.312], [-1.538, 2.664, -0.312], [-10.765, -0.888, 0.312], [-7.69, -0.888, 0.312], [-9.227, 1.776, 0.312], [-4.614, -0.888, 0.312], [-6.152, 1.776, 0.312], [-1.538, 4.44, 0.312], [-3.076, 1.776, 0.312], [-10.765, -0.888, 2.199], [-7.69, -0.888, 2.199], [-9.227, 1.776, 2.199], [-4.614, -0.888, 2.199], [-6.152, 1.776, 2.199], [-1.538, 4.44, 2.199], [-3.076, 1.776, 2.199], [-1.538, 0.888, 2.83], [-9.227, -1.776, 2.83], [-10.765, 0.888, 2.83], [-6.152, 3.552, 2.83], [-7.69, 0.888, 2.83], [-3.076, 3.552, 2.83], [-4.614, 0.888, 2.83], [-1.542, 0.891, 4.726], [-9.228, -1.772, 4.723], [-10.769, 0.893, 4.725], [-6.149, 3.552, 4.73], [-7.688, 0.89, 4.725], [-3.077, 3.552, 4.73], [-4.613, 0.887, 4.73], [-10.768, -0.884, 5.342], [-7.688, -0.886, 5.346], [-9.228, 1.779, 5.342], [-4.612, -0.887, 5.358], [-6.15, 1.776, 5.352], [-1.542, 4.444, 5.35], [-3.079, 1.776, 5.356], [-9.224, 1.779, 7.228], [-0.004, 1.781, 7.227], [-7.687, -0.888, 7.235], [-6.148, 1.772, 7.246], [-1.543, 4.445, 7.243], [-3.077, 1.774, 7.252], [-4.609, -0.889, 7.258], [-10.762, 2.669, 7.854], [-9.229, 0.003, 7.853], [-7.687, 2.664, 7.864], [-6.153, -0.005, 7.876], [-1.538, 2.669, 7.866], [-4.614, 2.662, 7.884], [-3.075, 0.002, 7.894], [-10.754, -2.651, 9.736], [-9.24, 0.006, 9.737], [-7.685, 2.661, 9.756], [-1.54, 2.678, 9.757], [-6.166, -0.019, 9.776], [-4.622, 2.656, 9.788], [-3.07, 0.005, 9.821], [-9.228, 1.778, 10.388], [-7.727, -0.897, 10.402], [-6.164, 1.755, 10.414], [-10.768, -0.882, 10.395], [-1.494, 4.445, 10.413], [-4.635, -0.899, 10.449], [-3.07, 1.807, 10.435], [-5.7, 3.839, 12.817], [-3.589, -0.328, 12.785], [-9.067, 1.773, 12.785], [-0.229, 1.791, 12.805], [-6.318, 1.398, 12.833], [-8.198, -0.925, 12.852], [-1.082, 4.458, 12.87], [-3.002, 2.134, 12.879], [-9.826, 0.335, 14.959], [-4.432, -1.153, 15.18], [-4.744, 1.55, 15.012], [-2.071, 0.687, 15.204], [-10.171, -2.309, 14.915], [-7.541, 2.345, 15.15], [-7.041, -0.285, 15.184], [-1.841, 3.329, 15.179], [-0.348, 4.554, 17.209], [-0.623, 1.908, 17.128], [-8.761, -1.438, 17.163], [-8.458, 1.2, 17.374], [-3.376, 2.374, 17.334], [-3.133, -0.294, 17.471], [-5.719, 0.588, 17.378], [-6.019, 3.26, 17.21], [-10.015, 0.036, 19.354], [-9.75, -2.617, 19.436], [-7.008, 2.153, 19.5], [-7.29, -0.51, 19.309], [-1.655, 0.904, 19.436], [-1.894, 3.558, 19.318], [-4.643, -1.335, 19.557], [-4.391, 1.325, 19.677], [-8.432, -1.496, 21.538], [-8.586, 1.133, 21.519], [-5.978, 0.206, 21.67], [-5.845, 2.872, 21.83], [-0.48, 4.336, 21.5], [-0.373, 1.689, 21.688], [-2.973, 2.582, 21.638], [-3.042, -0.062, 21.611]]}, "structure_relaxed_in_r2scan": {"lattice_angstrom": [[0.0, 5.327, 0.0], [-10.765, -2.664, 0.0], [1.993, 2.581, 38.395]], "species": ["Zn", "Au", "Zn", "Zn", "Zn", "Au", "Au", "Au", "Au", "Au", "Au", "Zn", "Zn", "Zn", "Zn", "C", "C", "C", "C", "C", "C", "C", "Si", "Si", "Si", "Si", "Si", "Si", "Si", "C", "C", "C", "C", "C", "C", "C", "Si", "Si", "Si", "Si", "Si", "Si", "Si", "C", "C", "C", "C", "C", "C", "C", "Si", "Si", "Si", "Si", "Si", "Si", "Si", "C", "C", "C", "C", "C", "C", "C", "Si", "Si", "Si", "Si", "Si", "Si", "Si", "C", "C", "C", "C", "C", "C", "C", "Si", "Si", "Si", "Si", "Si", "Si", "Si", "C", "C", "C", "C", "C", "C", "C", "Si", "Si", "Si", "Si", "Si", "Si", "Si", "C", "C", "C", "C", "C", "C", "C", "Si", "Si", "Si", "Si", "Si", "Si", "Si", "C", "C", "C", "C", "C", "C", "C", "Si", "Si", "Si", "Si", "Si", "Si", "Si", "C", "C", "C", "C", "C", "C", "C", "Si", "Si", "Si", "Si", "Si", "Si", "Si", "Zn", "Zn", "Zn", "Zn", "Au", "Au", "Au", "Au", "Au", "Au", "Zn", "Au", "Zn", "Au", "Zn", "Zn", "Au", "Zn", "Au", "Zn", "Au", "Zn", "Au", "Zn", "Au", "Zn", "Au", "Zn", "Au", "Zn", "Au", "Zn", "Au", "Zn", "Au", "Zn", "Au", "Zn", "Au", "Zn"], "cartesian_positions_angstrom": [[-1.067, 2.897, -14.878], [-6.301, 1.629, -14.753], [-6.573, -1.091, -14.704], [-3.667, 1.247, -14.497], [-9.352, 1.71, -14.44], [-9.356, -0.926, -14.456], [-1.213, 0.22, -14.492], [-3.84, 3.875, -14.417], [-7.75, 2.739, -12.525], [-6.005, 0.1, -12.457], [-1.871, 2.358, -12.501], [-2.947, -0.228, -12.307], [-4.917, 2.73, -12.321], [-10.567, -2.392, -12.31], [-8.868, 0.205, -12.247], [-3.075, -0.015, -10.351], [-4.629, 2.658, -10.349], [-10.759, -2.656, -10.36], [-1.546, 2.658, -10.372], [-7.697, 2.671, -10.335], [-6.146, -0.004, -10.312], [-9.221, 0.016, -10.324], [-1.532, 4.44, -9.805], [-3.089, 1.765, -9.803], [-4.605, -0.902, -9.772], [-10.762, -0.88, -9.796], [-6.155, 1.782, -9.768], [-7.695, -0.882, -9.764], [-9.236, 1.784, -9.763], [-1.533, 4.435, -7.886], [-3.078, 1.773, -7.884], [-4.613, -0.89, -7.865], [-10.768, -0.883, -7.88], [-6.158, 1.776, -7.862], [-9.227, 1.783, -7.86], [-7.687, -0.888, -7.859], [-1.538, 0.887, -7.264], [-3.071, 3.548, -7.258], [-4.613, 0.888, -7.252], [-10.766, 0.889, -7.252], [-6.15, 3.552, -7.243], [-9.232, -1.771, -7.247], [-7.693, 0.89, -7.243], [-1.538, 0.887, -5.354], [-9.229, -1.774, -5.345], [-10.766, 0.888, -5.348], [-6.152, 3.552, -5.342], [-7.69, 0.889, -5.342], [-3.074, 3.55, -5.352], [-4.613, 0.888, -5.348], [-10.767, -0.888, -4.732], [-7.691, -0.887, -4.729], [-9.229, 1.777, -4.73], [-4.612, -0.888, -4.732], [-6.151, 1.776, -4.73], [-1.538, 4.44, -4.733], [-3.075, 1.775, -4.733], [-10.765, -0.888, -2.836], [-7.69, -0.888, -2.836], [-9.227, 1.776, -2.836], [-4.614, -0.888, -2.836], [-6.152, 1.776, -2.836], [-1.538, 4.44, -2.836], [-3.076, 1.776, -2.836], [-9.227, 0.0, -2.205], [-6.152, 0.0, -2.205], [-7.69, 2.664, -2.205], [-3.076, 0.0, -2.205], [-4.614, 2.664, -2.205], [0.0, 0.0, -2.205], [-1.538, 2.664, -2.205], [-9.227, 0.0, -0.312], [-6.152, 0.0, -0.312], [-7.69, 2.664, -0.312], [-3.076, 0.0, -0.312], [-4.614, 2.664, -0.312], [0.0, 0.0, -0.312], [-1.538, 2.664, -0.312], [-10.765, -0.888, 0.312], [-7.69, -0.888, 0.312], [-9.227, 1.776, 0.312], [-4.614, -0.888, 0.312], [-6.152, 1.776, 0.312], [-1.538, 4.44, 0.312], [-3.076, 1.776, 0.312], [-10.765, -0.888, 2.199], [-7.69, -0.888, 2.199], [-9.227, 1.776, 2.199], [-4.614, -0.888, 2.199], [-6.152, 1.776, 2.199], [-1.538, 4.44, 2.199], [-3.076, 1.776, 2.199], [-1.538, 0.888, 2.83], [-9.227, -1.776, 2.83], [-10.765, 0.888, 2.83], [-6.152, 3.552, 2.83], [-7.69, 0.888, 2.83], [-3.076, 3.552, 2.83], [-4.614, 0.888, 2.83], [-1.538, 0.887, 4.73], [-9.227, -1.775, 4.728], [-10.766, 0.89, 4.73], [-6.149, 3.551, 4.733], [-7.688, 0.888, 4.728], [-3.076, 3.549, 4.735], [-4.613, 0.886, 4.732], [-10.766, -0.886, 5.346], [-7.689, -0.888, 5.346], [-9.226, 1.776, 5.344], [-4.611, -0.889, 5.356], [-6.15, 1.774, 5.349], [-1.54, 4.44, 5.352], [-3.076, 1.771, 5.353], [-9.224, 1.776, 7.234], [-0.002, 1.779, 7.237], [-7.69, -0.89, 7.239], [-6.147, 1.771, 7.244], [-1.539, 4.441, 7.25], [-3.076, 1.77, 7.254], [-4.609, -0.89, 7.26], [-10.759, 2.666, 7.862], [-9.23, 0.001, 7.862], [-7.686, 2.661, 7.864], [-6.156, -0.005, 7.87], [-1.539, 2.664, 7.873], [-4.612, 2.657, 7.879], [-3.071, -0.002, 7.894], [-10.752, -2.662, 9.753], [-9.235, -0.003, 9.762], [-7.681, 2.656, 9.761], [-1.542, 2.667, 9.77], [-6.168, -0.013, 9.776], [-4.618, 2.648, 9.786], [-3.067, 0.002, 9.837], [-9.22, 1.773, 10.4], [-7.716, -0.908, 10.394], [-6.162, 1.759, 10.41], [-10.771, -0.894, 10.406], [-1.494, 4.432, 10.418], [-4.639, -0.905, 10.413], [-3.072, 1.805, 10.442], [-5.691, 3.834, 12.742], [-3.581, -0.268, 12.786], [-9.047, 1.762, 12.787], [-0.254, 1.745, 12.794], [-6.32, 1.382, 12.805], [-8.22, -0.934, 12.819], [-1.06, 4.438, 12.845], [-3.023, 2.205, 12.87], [-9.881, 0.314, 14.891], [-4.493, -1.203, 15.1], [-4.728, 1.491, 15.021], [-2.032, 0.705, 15.143], [-10.107, -2.325, 14.88], [-7.481, 2.313, 15.16], [-7.047, -0.302, 15.185], [-1.872, 3.356, 15.21], [-0.328, 4.554, 17.174], [-0.597, 1.9, 17.115], [-8.727, -1.41, 17.12], [-8.462, 1.223, 17.404], [-3.391, 2.375, 17.307], [-3.165, -0.303, 17.425], [-5.716, 0.582, 17.396], [-5.987, 3.258, 17.255], [-10.015, 0.043, 19.342], [-9.752, -2.602, 19.436], [-7.024, 2.169, 19.514], [-7.29, -0.496, 19.305], [-1.648, 0.867, 19.371], [-1.914, 3.522, 19.275], [-4.639, -1.287, 19.621], [-4.395, 1.376, 19.674], [-8.42, -1.475, 21.541], [-8.638, 1.156, 21.504], [-6.037, 0.289, 21.702], [-5.856, 2.94, 21.826], [-0.524, 4.335, 21.487], [-0.37, 1.684, 21.642], [-2.947, 2.57, 21.638], [-3.053, -0.06, 21.536]]}}, {"contact_face": "(111)", "contact_strains_percent": [5.5, 5.5], "area_angstrom2": 57.4, "formula": "C56Au21Si60Zn21", "electron_barrier_eV": 1.5, "hole_barrier_eV": 1.63, "interface_energy_J_per_m2": 1.41, "rough_electron_barrier_at_the_opposite_face_eV": 2.28, "k_mesh": [4, 4, 1], "largest_force_eV_per_angstrom": 0.058, "relaxation_settled": true, "thickest_mixed_layer_angstrom": 0.0, "contact_atoms": 42, "contact_atoms_over_3.6_angstrom_from_the_semiconductors": 27, "structure_from_the_learned_potential": {"lattice_angstrom": [[-1.538, 7.991, 0.0], [-6.152, -5.327, 0.0], [2.022, -2.522, 33.839]], "species": ["Au", "Au", "Au", "Zn", "Zn", "Zn", "Au", "Au", "Au", "Au", "Zn", "Zn", "Zn", "Si", "Si", "Si", "Si", "C", "C", "C", "C", "C", "C", "C", "Si", "Si", "Si", "Si", "Si", "Si", "Si", "C", "C", "C", "C", "C", "C", "C", "Si", "Si", "Si", "Si", "Si", "Si", "Si", "C", "C", "C", "C", "C", "C", "C", "Si", "Si", "Si", "Si", "Si", "Si", "Si", "C", "C", "C", "C", "C", "C", "C", "Si", "Si", "Si", "Si", "Si", "Si", "Si", "C", "C", "C", "C", "C", "C", "C", "Si", "Si", "Si", "Si", "Si", "Si", "Si", "C", "C", "C", "C", "C", "C", "C", "Si", "Si", "Si", "Si", "Si", "Si", "Si", "C", "C", "C", "C", "C", "C", "C", "Si", "Si", "Si", "Si", "Si", "Si", "Si", "C", "C", "C", "C", "C", "C", "C", "Si", "Si", "Si", "Si", "Si", "Si", "Si", "Au", "Au", "Au", "Au", "Au", "Zn", "Zn", "Zn", "Zn", "Zn", "Zn", "Au", "Au", "Au", "Zn", "Zn", "Zn", "Au", "Au", "Au", "Zn", "Zn", "Zn", "Au", "Au", "Au", "Zn", "Zn", "Zn"], "cartesian_positions_angstrom": [[-6.933, 3.096, -13.632], [-3.678, -0.903, -13.674], [-2.34, 3.59, -12.817], [-2.077, 6.189, -13.215], [-5.941, -2.288, -13.124], [-4.691, 2.286, -12.268], [-6.173, 0.032, -11.749], [-3.185, 0.425, -11.311], [-3.678, 5.753, -11.25], [-4.691, -3.643, -11.202], [-1.595, 4.51, -9.888], [-4.791, -1.142, -9.888], [-6.285, 1.891, -9.908], [-1.327, -0.534, -9.753], [-4.34, 4.005, -9.702], [-0.396, 1.708, -9.689], [-2.824, 2.108, -9.664], [-1.552, -0.865, -7.896], [-4.623, -0.915, -7.888], [-4.59, 4.407, -7.88], [-6.156, 1.778, -7.878], [-6.17, -3.554, -7.844], [-1.544, 4.449, -7.84], [-3.057, 1.78, -7.824], [-4.631, 0.868, -7.311], [-3.093, -1.78, -7.309], [-1.528, 6.215, -7.276], [-6.16, -1.756, -7.259], [-6.153, 3.528, -7.268], [-3.044, 3.564, -7.194], [-1.543, 0.882, -7.191], [-1.539, 0.883, -5.317], [-3.075, 3.552, -5.318], [-6.152, -1.777, -5.347], [-1.543, 6.222, -5.357], [-3.07, -1.782, -5.38], [-4.613, 0.885, -5.374], [-6.15, 3.556, -5.358], [-6.147, -3.548, -4.724], [-1.532, 4.446, -4.726], [-4.61, -0.889, -4.744], [-6.15, 1.773, -4.742], [-1.539, -0.898, -4.727], [-3.087, 1.77, -4.721], [-4.617, 4.443, -4.729], [-6.152, -3.552, -2.836], [-1.538, 4.44, -2.836], [-4.614, -0.888, -2.836], [-6.152, 1.776, -2.836], [-1.538, -0.888, -2.836], [-3.076, 1.776, -2.836], [-4.614, 4.44, -2.836], [-4.614, -2.664, -2.205], [-6.152, 0.0, -2.205], [-3.076, 0.0, -2.205], [-4.614, 2.664, -2.205], [0.0, 0.0, -2.205], [-1.538, 2.664, -2.205], [-3.076, 5.327, -2.205], [-4.614, -2.664, -0.312], [-6.152, 0.0, -0.312], [-3.076, 0.0, -0.312], [-4.614, 2.664, -0.312], [0.0, 0.0, -0.312], [-1.538, 2.664, -0.312], [-3.076, 5.327, -0.312], [-6.152, -3.552, 0.312], [-1.538, 4.44, 0.312], [-4.614, -0.888, 0.312], [-6.152, 1.776, 0.312], [-1.538, -0.888, 0.312], [-3.076, 1.776, 0.312], [-4.614, 4.44, 0.312], [-6.152, -3.552, 2.199], [-1.538, 4.44, 2.199], [-4.614, -0.888, 2.199], [-6.152, 1.776, 2.199], [-1.538, -0.888, 2.199], [-3.076, 1.776, 2.199], [-4.614, 4.44, 2.199], [-1.538, 0.888, 2.83], [-3.076, 3.552, 2.83], [-6.152, -1.776, 2.83], [-1.538, 6.215, 2.83], [-3.076, -1.776, 2.83], [-4.614, 0.888, 2.83], [-6.152, 3.552, 2.83], [-1.536, 0.89, 4.728], [-3.075, 3.552, 4.727], [-6.147, -1.775, 4.73], [-1.54, 6.218, 4.727], [-3.075, -1.772, 4.729], [-4.614, 0.89, 4.729], [-6.15, 3.551, 4.726], [-6.148, -3.553, 5.35], [-1.535, 4.441, 5.343], [-4.611, -0.884, 5.356], [-6.155, 1.776, 5.348], [-1.539, -0.884, 5.354], [-3.075, 1.775, 5.347], [-4.614, 4.441, 5.343], [-1.533, 4.443, 7.232], [-3.074, 1.779, 7.241], [-4.616, 4.439, 7.232], [-6.148, -3.554, 7.245], [-1.54, -0.882, 7.252], [-6.16, 1.774, 7.24], [-4.607, -0.882, 7.257], [-1.533, 2.67, 7.859], [-3.075, 5.323, 7.852], [-4.621, 2.662, 7.854], [-4.611, -2.663, 7.872], [-3.071, 0.012, 7.89], [-1.538, 7.991, 7.884], [-6.152, 0.003, 7.876], [-1.53, 2.677, 9.748], [-3.078, 5.311, 9.736], [-4.628, 2.659, 9.736], [-4.617, -2.659, 9.771], [-1.546, 7.988, 9.796], [-3.063, 0.026, 9.821], [-6.15, 0.01, 9.777], [-3.075, 1.838, 10.399], [-1.538, 4.444, 10.402], [-4.609, 4.424, 10.388], [-6.161, -3.543, 10.421], [-4.612, -0.882, 10.418], [-1.533, -0.922, 10.417], [-6.148, 1.786, 10.438], [-3.205, 2.871, 12.67], [-3.098, 6.323, 12.76], [-6.276, -3.505, 12.836], [-4.567, -0.898, 12.833], [-6.107, 1.75, 12.862], [-5.21, 4.508, 12.815], [-2.408, 0.602, 13.259], [-1.057, 4.55, 12.919], [-1.779, 6.468, 15.085], [-3.386, 1.952, 15.324], [-4.929, -2.559, 14.951], [-5.451, 0.31, 15.248], [-0.859, 1.113, 15.492], [-3.7, 4.571, 15.066], [-2.834, -0.793, 15.475], [-5.897, 2.954, 15.453], [-1.151, 3.803, 15.776], [-1.36, 7.476, 17.613], [-2.781, 2.987, 17.675], [-4.665, -1.455, 17.258], [-4.943, 1.35, 17.667], [-0.334, 2.033, 18.248], [-3.325, 5.663, 17.559], [-2.493, 0.214, 18.228], [-5.426, 3.965, 18.09], [-0.81, 4.861, 18.451], [-1.392, 6.669, 20.271], [-2.639, 2.03, 20.232], [-3.642, -1.794, 19.612]]}, "structure_relaxed_in_r2scan": {"lattice_angstrom": [[-1.538, 7.991, 0.0], [-6.152, -5.327, 0.0], [1.603, -2.538, 33.902]], "species": ["Au", "Au", "Au", "Zn", "Zn", "Zn", "Au", "Au", "Au", "Au", "Zn", "Zn", "Zn", "Si", "Si", "Si", "Si", "C", "C", "C", "C", "C", "C", "C", "Si", "Si", "Si", "Si", "Si", "Si", "Si", "C", "C", "C", "C", "C", "C", "C", "Si", "Si", "Si", "Si", "Si", "Si", "Si", "C", "C", "C", "C", "C", "C", "C", "Si", "Si", "Si", "Si", "Si", "Si", "Si", "C", "C", "C", "C", "C", "C", "C", "Si", "Si", "Si", "Si", "Si", "Si", "Si", "C", "C", "C", "C", "C", "C", "C", "Si", "Si", "Si", "Si", "Si", "Si", "Si", "C", "C", "C", "C", "C", "C", "C", "Si", "Si", "Si", "Si", "Si", "Si", "Si", "C", "C", "C", "C", "C", "C", "C", "Si", "Si", "Si", "Si", "Si", "Si", "Si", "C", "C", "C", "C", "C", "C", "C", "Si", "Si", "Si", "Si", "Si", "Si", "Si", "Au", "Au", "Au", "Au", "Au", "Zn", "Zn", "Zn", "Zn", "Zn", "Zn", "Au", "Au", "Au", "Zn", "Zn", "Zn", "Au", "Au", "Au", "Zn", "Zn", "Zn", "Au", "Au", "Au", "Zn", "Zn", "Zn"], "cartesian_positions_angstrom": [[-6.918, 3.142, -13.667], [-3.418, -0.84, -13.804], [-2.165, 3.728, -13.096], [-2.308, 6.383, -13.471], [-5.771, -2.213, -13.116], [-4.895, 2.137, -12.217], [-6.473, 0.055, -11.736], [-3.188, 0.418, -11.352], [-3.562, 5.75, -11.282], [-4.655, -3.655, -11.203], [-1.615, 4.41, -9.806], [-4.919, -1.049, -9.91], [-6.288, 1.857, -9.874], [-1.361, -0.552, -9.72], [-4.31, 4.044, -9.704], [-0.367, 1.694, -9.682], [-2.831, 2.086, -9.677], [-1.548, -0.866, -7.884], [-4.63, -0.913, -7.905], [-4.59, 4.403, -7.888], [-6.157, 1.776, -7.868], [-6.171, -3.553, -7.838], [-1.549, 4.443, -7.798], [-3.057, 1.777, -7.834], [-4.628, 0.867, -7.306], [-3.096, -1.78, -7.315], [-1.528, 6.212, -7.259], [-6.157, -1.759, -7.245], [-6.155, 3.531, -7.265], [-3.054, 3.554, -7.18], [-1.542, 0.886, -7.179], [-1.542, 0.885, -5.314], [-3.081, 3.547, -5.311], [-6.154, -1.778, -5.34], [-1.544, 6.223, -5.349], [-3.075, -1.783, -5.384], [-4.614, 0.883, -5.374], [-6.153, 3.556, -5.358], [-6.148, -3.548, -4.721], [-1.536, 4.444, -4.724], [-4.612, -0.89, -4.741], [-6.151, 1.775, -4.739], [-1.543, -0.898, -4.726], [-3.089, 1.768, -4.718], [-4.62, 4.443, -4.728], [-6.152, -3.552, -2.836], [-1.538, 4.44, -2.836], [-4.614, -0.888, -2.836], [-6.152, 1.776, -2.836], [-1.538, -0.888, -2.836], [-3.076, 1.776, -2.836], [-4.614, 4.44, -2.836], [-4.614, -2.664, -2.205], [-6.152, 0.0, -2.205], [-3.076, 0.0, -2.205], [-4.614, 2.664, -2.205], [0.0, 0.0, -2.205], [-1.538, 2.664, -2.205], [-3.076, 5.327, -2.205], [-4.614, -2.664, -0.312], [-6.152, 0.0, -0.312], [-3.076, 0.0, -0.312], [-4.614, 2.664, -0.312], [0.0, 0.0, -0.312], [-1.538, 2.664, -0.312], [-3.076, 5.327, -0.312], [-6.152, -3.552, 0.312], [-1.538, 4.44, 0.312], [-4.614, -0.888, 0.312], [-6.152, 1.776, 0.312], [-1.538, -0.888, 0.312], [-3.076, 1.776, 0.312], [-4.614, 4.44, 0.312], [-6.152, -3.552, 2.199], [-1.538, 4.44, 2.199], [-4.614, -0.888, 2.199], [-6.152, 1.776, 2.199], [-1.538, -0.888, 2.199], [-3.076, 1.776, 2.199], [-4.614, 4.44, 2.199], [-1.538, 0.888, 2.83], [-3.076, 3.552, 2.83], [-6.152, -1.776, 2.83], [-1.538, 6.215, 2.83], [-3.076, -1.776, 2.83], [-4.614, 0.888, 2.83], [-6.152, 3.552, 2.83], [-1.535, 0.887, 4.729], [-3.073, 3.549, 4.728], [-6.146, -1.777, 4.73], [-1.539, 6.213, 4.727], [-3.073, -1.776, 4.729], [-4.612, 0.887, 4.728], [-6.149, 3.55, 4.725], [-6.147, -3.555, 5.348], [-1.533, 4.437, 5.345], [-4.607, -0.887, 5.352], [-6.153, 1.773, 5.343], [-1.536, -0.888, 5.352], [-3.072, 1.773, 5.349], [-4.611, 4.438, 5.344], [-1.528, 4.436, 7.235], [-3.067, 1.775, 7.245], [-4.608, 4.437, 7.235], [-6.143, -3.557, 7.241], [-1.533, -0.889, 7.252], [-6.152, 1.772, 7.23], [-4.6, -0.884, 7.252], [-1.525, 2.663, 7.867], [-3.065, 5.32, 7.86], [-4.616, 2.657, 7.848], [-4.607, -2.665, 7.866], [-3.062, 0.006, 7.892], [-1.53, 7.987, 7.877], [-6.144, 0.002, 7.866], [-1.511, 2.666, 9.769], [-3.055, 5.313, 9.757], [-4.62, 2.654, 9.734], [-4.603, -2.66, 9.767], [-1.526, 7.985, 9.788], [-3.048, 0.02, 9.83], [-6.132, 0.009, 9.764], [-3.065, 1.833, 10.405], [-1.507, 4.439, 10.399], [-4.591, 4.421, 10.371], [-6.135, -3.557, 10.412], [-4.599, -0.883, 10.404], [-1.51, -0.914, 10.418], [-6.14, 1.777, 10.424], [-3.478, 2.903, 12.635], [-2.864, 6.544, 12.806], [-6.079, -3.574, 12.823], [-4.647, -0.759, 12.808], [-6.134, 1.7, 12.847], [-5.034, 4.928, 12.722], [-2.334, 0.795, 13.103], [-1.168, 4.401, 12.851], [-1.831, 6.438, 15.284], [-3.448, 1.969, 15.294], [-4.97, -2.462, 15.001], [-5.515, 0.254, 15.261], [-0.873, 1.146, 15.47], [-3.812, 4.579, 15.011], [-2.822, -0.746, 15.155], [-5.942, 2.923, 15.499], [-1.313, 3.758, 15.649], [-1.468, 7.585, 17.734], [-2.624, 2.712, 17.772], [-4.22, -1.34, 17.271], [-4.796, 1.264, 17.685], [-0.058, 2.205, 17.951], [-3.289, 5.647, 17.519], [-2.427, -0.063, 19.065], [-5.257, 3.855, 18.014], [-0.72, 4.885, 18.032], [-1.67, 6.668, 20.306], [-3.07, 2.072, 20.448], [-4.164, -2.054, 19.735]]}}, {"contact_face": "(111)", "contact_strains_percent": [3.6, 3.6], "area_angstrom2": 73.7, "formula": "C72Au28Si77Zn33", "electron_barrier_eV": 1.67, "hole_barrier_eV": 1.47, "interface_energy_J_per_m2": 1.7, "rough_electron_barrier_at_the_opposite_face_eV": 2.3, "k_mesh": [4, 4, 1], "largest_force_eV_per_angstrom": 0.042, "relaxation_settled": true, "thickest_mixed_layer_angstrom": 0.0, "contact_atoms": 61, "contact_atoms_over_3.6_angstrom_from_the_semiconductors": 42, "structure_from_the_learned_potential": {"lattice_angstrom": [[9.227, 0.0, 0.0], [-4.614, 7.991, 0.0], [-2.683, 2.904, 35.507]], "species": ["Au", "Au", "Au", "Au", "Zn", "Zn", "Zn", "Zn", "Au", "Au", "Au", "Zn", "Au", "Zn", "Zn", "Zn", "Zn", "Si", "Si", "Si", "Si", "Si", "C", "C", "C", "C", "C", "C", "C", "C", "C", "Si", "Si", "Si", "Si", "Si", "Si", "Si", "Si", "Si", "C", "C", "C", "C", "C", "C", "C", "C", "C", "Si", "Si", "Si", "Si", "Si", "Si", "Si", "Si", "Si", "C", "C", "C", "C", "C", "C", "C", "C", "C", "Si", "Si", "Si", "Si", "Si", "Si", "Si", "Si", "Si", "C", "C", "C", "C", "C", "C", "C", "C", "C", "Si", "Si", "Si", "Si", "Si", "Si", "Si", "Si", "Si", "C", "C", "C", "C", "C", "C", "C", "C", "C", "Si", "Si", "Si", "Si", "Si", "Si", "Si", "Si", "Si", "C", "C", "C", "C", "C", "C", "C", "C", "C", "Si", "Si", "Si", "Si", "Si", "Si", "Si", "Si", "Si", "C", "C", "C", "C", "C", "C", "C", "C", "C", "Si", "Si", "Si", "Si", "Si", "Si", "Si", "Si", "Si", "C", "C", "C", "C", "C", "C", "C", "C", "C", "Si", "Si", "Si", "Si", "Si", "Si", "Si", "Si", "Si", "Zn", "Zn", "Zn", "Au", "Zn", "Au", "Au", "Au", "Zn", "Zn", "Zn", "Zn", "Au", "Au", "Au", "Au", "Zn", "Zn", "Zn", "Zn", "Au", "Au", "Au", "Au", "Zn", "Zn", "Zn", "Zn", "Au", "Au", "Au", "Au", "Zn", "Zn", "Zn", "Zn", "Au", "Au", "Au", "Au", "Zn", "Zn", "Zn", "Zn"], "cartesian_positions_angstrom": [[4.809, 4.803, -13.636], [6.538, 0.532, -13.422], [0.521, 4.379, -13.512], [1.665, 0.198, -13.223], [2.482, 2.634, -12.902], [-0.48, 8.054, -12.503], [-1.881, 3.743, -12.335], [3.976, 7.123, -12.432], [4.845, 2.569, -11.66], [2.731, 4.955, -11.506], [-3.094, 5.892, -11.382], [0.17, 5.762, -11.359], [7.848, 1.434, -11.188], [2.96, 7.1, -9.919], [-1.39, 4.399, -9.855], [3.103, 1.874, -9.806], [4.659, 4.452, -9.827], [1.256, 4.062, -9.769], [5.874, 1.357, -9.746], [-2.782, 7.565, -9.694], [0.467, 1.738, -9.701], [-0.259, 7.487, -9.706], [1.518, 4.417, -7.915], [6.126, 1.751, -7.905], [-3.049, 7.139, -7.866], [3.072, 7.09, -7.906], [0.033, 1.762, -7.854], [-1.55, 4.411, -7.853], [-0.03, 7.1, -7.857], [4.616, 4.445, -7.848], [3.086, 1.799, -7.769], [1.54, 6.213, -7.314], [4.611, 6.222, -7.303], [6.139, 3.548, -7.286], [7.696, 0.858, -7.3], [-1.547, 6.179, -7.252], [3.088, 3.566, -7.252], [-0.024, 3.545, -7.237], [4.59, 0.891, -7.202], [1.572, 0.907, -7.18], [1.534, 6.21, -5.384], [4.62, 0.883, -5.32], [3.07, 3.567, -5.342], [4.621, 6.226, -5.372], [7.692, 0.888, -5.377], [6.149, 3.539, -5.364], [-1.54, 6.211, -5.347], [1.54, 0.888, -5.308], [0.001, 3.546, -5.342], [3.076, 7.099, -4.749], [6.16, 1.774, -4.729], [4.616, 4.446, -4.742], [-3.077, 7.098, -4.723], [-0.005, 1.772, -4.724], [-1.545, 4.432, -4.733], [0.002, 7.093, -4.73], [3.08, 1.788, -4.72], [1.536, 4.444, -4.73], [3.076, 7.103, -2.836], [6.152, 1.776, -2.836], [4.614, 4.44, -2.836], [-3.076, 7.103, -2.836], [0.0, 1.776, -2.836], [-1.538, 4.44, -2.836], [0.0, 7.103, -2.836], [3.076, 1.776, -2.836], [1.538, 4.44, -2.836], [0.0, 0.0, -2.205], [7.69, 2.664, -2.205], [6.152, 5.327, -2.205], [-1.538, 7.991, -2.205], [1.538, 2.664, -2.205], [0.0, 5.327, -2.205], [1.538, 7.991, -2.205], [4.614, 2.664, -2.205], [3.076, 5.327, -2.205], [0.0, 0.0, -0.312], [7.69, 2.664, -0.312], [6.152, 5.327, -0.312], [-1.538, 7.991, -0.312], [1.538, 2.664, -0.312], [0.0, 5.327, -0.312], [1.538, 7.991, -0.312], [4.614, 2.664, -0.312], [3.076, 5.327, -0.312], [3.076, 7.103, 0.312], [6.152, 1.776, 0.312], [4.614, 4.44, 0.312], [-3.076, 7.103, 0.312], [0.0, 1.776, 0.312], [-1.538, 4.44, 0.312], [0.0, 7.103, 0.312], [3.076, 1.776, 0.312], [1.538, 4.44, 0.312], [3.076, 7.103, 2.199], [6.152, 1.776, 2.199], [4.614, 4.44, 2.199], [-3.076, 7.103, 2.199], [0.0, 1.776, 2.199], [-1.538, 4.44, 2.199], [0.0, 7.103, 2.199], [3.076, 1.776, 2.199], [1.538, 4.44, 2.199], [1.538, 6.215, 2.83], [4.614, 0.888, 2.83], [3.076, 3.552, 2.83], [4.614, 6.215, 2.83], [7.69, 0.888, 2.83], [6.152, 3.552, 2.83], [-1.538, 6.215, 2.83], [1.538, 0.888, 2.83], [0.0, 3.552, 2.83], [1.541, 6.214, 4.73], [4.612, 0.891, 4.726], [3.075, 3.553, 4.725], [4.613, 6.219, 4.728], [7.69, 0.889, 4.732], [6.148, 3.554, 4.726], [-1.537, 6.218, 4.725], [1.536, 0.889, 4.726], [0.003, 3.552, 4.729], [3.076, 7.104, 5.359], [6.149, 1.778, 5.351], [4.609, 4.443, 5.35], [-3.076, 7.106, 5.347], [0.002, 1.776, 5.356], [-1.537, 4.44, 5.344], [0.003, 7.105, 5.346], [3.073, 1.779, 5.346], [1.541, 4.438, 5.356], [-1.535, 4.441, 7.228], [0.008, 7.105, 7.235], [6.143, 1.782, 7.24], [-3.077, 7.105, 7.237], [4.604, 4.448, 7.242], [3.073, 1.782, 7.234], [-0.0, 1.774, 7.254], [1.54, 4.434, 7.25], [3.08, 7.105, 7.258], [7.684, 2.668, 7.869], [-3.074, 5.324, 7.856], [-1.533, 7.996, 7.85], [0.001, 5.326, 7.864], [4.605, 2.673, 7.875], [6.155, 0.01, 7.878], [-4.609, 7.99, 7.891], [3.069, 5.33, 7.896], [1.538, 2.66, 7.891], [7.684, 2.67, 9.749], [-1.518, 7.996, 9.73], [-3.071, 5.32, 9.738], [0.0, 5.319, 9.749], [4.59, 2.688, 9.765], [6.161, 0.026, 9.773], [3.06, 5.334, 9.812], [-4.602, 7.98, 9.812], [1.535, 2.653, 9.801], [0.01, 7.099, 10.374], [-3.036, 7.087, 10.37], [-1.535, 4.438, 10.405], [6.138, 1.814, 10.416], [4.626, 4.456, 10.428], [3.085, 1.764, 10.431], [3.065, 7.119, 10.447], [-0.023, 1.78, 10.432], [1.518, 4.432, 10.448], [5.782, 2.267, 12.746], [8.983, 1.912, 12.812], [0.457, 6.774, 12.701], [-2.271, 6.834, 12.671], [4.854, 5.095, 12.806], [3.075, 7.08, 12.886], [3.159, 1.561, 12.874], [1.403, 4.246, 12.908], [-1.41, 4.378, 12.924], [0.647, -0.15, 14.199], [3.528, 3.5, 14.441], [6.031, 0.358, 14.55], [7.308, 2.625, 14.829], [-0.733, 6.465, 14.983], [1.108, 2.243, 15.1], [3.978, 5.859, 15.318], [8.451, 0.575, 16.312], [6.519, 4.895, 15.92], [3.578, 1.098, 15.559], [1.318, 4.837, 15.55], [4.472, 3.468, 16.916], [1.634, 7.146, 16.8], [-0.542, 3.562, 17.198], [-2.981, 7.506, 16.713], [6.547, 1.937, 17.395], [4.276, 6.067, 17.909], [1.956, 2.194, 17.592], [-0.753, 6.199, 17.593], [1.887, 4.74, 18.382], [4.232, 0.896, 18.247], [6.625, 4.844, 19.042], [9.048, 1.104, 18.936], [4.249, 3.69, 19.512], [2.321, 7.552, 19.267], [-0.286, 3.776, 19.86], [-2.508, 7.637, 19.367], [-0.015, 6.514, 20.086], [2.015, 2.332, 20.283], [4.554, 6.39, 20.494], [6.457, 2.135, 20.084], [2.137, 5.158, 21.044], [4.294, 0.977, 21.134], [6.253, 4.732, 21.847], [9.433, 0.843, 21.653]]}, "structure_relaxed_in_r2scan": {"lattice_angstrom": [[9.227, 0.0, 0.0], [-4.614, 7.991, 0.0], [-2.662, 2.876, 35.474]], "species": ["Au", "Au", "Au", "Au", "Zn", "Zn", "Zn", "Zn", "Au", "Au", "Au", "Zn", "Au", "Zn", "Zn", "Zn", "Zn", "Si", "Si", "Si", "Si", "Si", "C", "C", "C", "C", "C", "C", "C", "C", "C", "Si", "Si", "Si", "Si", "Si", "Si", "Si", "Si", "Si", "C", "C", "C", "C", "C", "C", "C", "C", "C", "Si", "Si", "Si", "Si", "Si", "Si", "Si", "Si", "Si", "C", "C", "C", "C", "C", "C", "C", "C", "C", "Si", "Si", "Si", "Si", "Si", "Si", "Si", "Si", "Si", "C", "C", "C", "C", "C", "C", "C", "C", "C", "Si", "Si", "Si", "Si", "Si", "Si", "Si", "Si", "Si", "C", "C", "C", "C", "C", "C", "C", "C", "C", "Si", "Si", "Si", "Si", "Si", "Si", "Si", "Si", "Si", "C", "C", "C", "C", "C", "C", "C", "C", "C", "Si", "Si", "Si", "Si", "Si", "Si", "Si", "Si", "Si", "C", "C", "C", "C", "C", "C", "C", "C", "C", "Si", "Si", "Si", "Si", "Si", "Si", "Si", "Si", "Si", "C", "C", "C", "C", "C", "C", "C", "C", "C", "Si", "Si", "Si", "Si", "Si", "Si", "Si", "Si", "Si", "Zn", "Zn", "Zn", "Au", "Zn", "Au", "Au", "Au", "Zn", "Zn", "Zn", "Zn", "Au", "Au", "Au", "Au", "Zn", "Zn", "Zn", "Zn", "Au", "Au", "Au", "Au", "Zn", "Zn", "Zn", "Zn", "Au", "Au", "Au", "Au", "Zn", "Zn", "Zn", "Zn", "Au", "Au", "Au", "Au", "Zn", "Zn", "Zn", "Zn"], "cartesian_positions_angstrom": [[4.78, 4.779, -13.545], [6.592, 0.598, -13.507], [0.562, 4.396, -13.489], [1.722, 0.15, -13.237], [2.491, 2.6, -12.916], [-0.397, 7.987, -12.521], [-1.828, 3.752, -12.326], [3.985, 7.145, -12.424], [4.817, 2.547, -11.654], [2.734, 4.949, -11.477], [-3.071, 5.902, -11.388], [0.167, 5.721, -11.303], [7.829, 1.437, -11.207], [3.044, 7.082, -9.91], [-1.427, 4.378, -9.835], [3.08, 1.859, -9.793], [4.681, 4.437, -9.821], [1.244, 4.061, -9.739], [5.878, 1.408, -9.73], [-2.795, 7.555, -9.684], [0.433, 1.738, -9.691], [-0.233, 7.499, -9.707], [1.516, 4.416, -7.905], [6.129, 1.76, -7.898], [-3.05, 7.145, -7.863], [3.074, 7.091, -7.9], [0.03, 1.763, -7.849], [-1.548, 4.417, -7.843], [-0.028, 7.106, -7.864], [4.618, 4.45, -7.845], [3.084, 1.802, -7.767], [1.54, 6.213, -7.31], [4.612, 6.224, -7.297], [6.142, 3.556, -7.276], [7.694, 0.862, -7.293], [-1.546, 6.186, -7.246], [3.089, 3.57, -7.248], [-0.025, 3.546, -7.224], [4.595, 0.897, -7.195], [1.565, 0.908, -7.169], [1.532, 6.211, -5.382], [4.617, 0.883, -5.319], [3.072, 3.568, -5.341], [4.621, 6.226, -5.37], [7.688, 0.89, -5.374], [6.147, 3.54, -5.357], [-1.542, 6.21, -5.346], [1.54, 0.889, -5.304], [0.001, 3.548, -5.335], [3.076, 7.102, -4.748], [6.157, 1.776, -4.727], [4.616, 4.447, -4.738], [-3.077, 7.098, -4.721], [-0.006, 1.774, -4.721], [-1.546, 4.433, -4.729], [0.0, 7.093, -4.728], [3.078, 1.789, -4.717], [1.538, 4.445, -4.728], [3.076, 7.103, -2.836], [6.152, 1.776, -2.836], [4.614, 4.44, -2.836], [-3.076, 7.103, -2.836], [0.0, 1.776, -2.836], [-1.538, 4.44, -2.836], [0.0, 7.103, -2.836], [3.076, 1.776, -2.836], [1.538, 4.44, -2.836], [0.0, 0.0, -2.205], [7.69, 2.664, -2.205], [6.152, 5.327, -2.205], [-1.538, 7.991, -2.205], [1.538, 2.664, -2.205], [0.0, 5.327, -2.205], [1.538, 7.991, -2.205], [4.614, 2.664, -2.205], [3.076, 5.327, -2.205], [0.0, 0.0, -0.312], [7.69, 2.664, -0.312], [6.152, 5.327, -0.312], [-1.538, 7.991, -0.312], [1.538, 2.664, -0.312], [0.0, 5.327, -0.312], [1.538, 7.991, -0.312], [4.614, 2.664, -0.312], [3.076, 5.327, -0.312], [3.076, 7.103, 0.312], [6.152, 1.776, 0.312], [4.614, 4.44, 0.312], [-3.076, 7.103, 0.312], [0.0, 1.776, 0.312], [-1.538, 4.44, 0.312], [0.0, 7.103, 0.312], [3.076, 1.776, 0.312], [1.538, 4.44, 0.312], [3.076, 7.103, 2.199], [6.152, 1.776, 2.199], [4.614, 4.44, 2.199], [-3.076, 7.103, 2.199], [0.0, 1.776, 2.199], [-1.538, 4.44, 2.199], [0.0, 7.103, 2.199], [3.076, 1.776, 2.199], [1.538, 4.44, 2.199], [1.538, 6.215, 2.83], [4.614, 0.888, 2.83], [3.076, 3.552, 2.83], [4.614, 6.215, 2.83], [7.69, 0.888, 2.83], [6.152, 3.552, 2.83], [-1.538, 6.215, 2.83], [1.538, 0.888, 2.83], [0.0, 3.552, 2.83], [1.539, 6.217, 4.73], [4.612, 0.893, 4.727], [3.074, 3.556, 4.724], [4.612, 6.22, 4.727], [7.687, 0.892, 4.733], [6.147, 3.556, 4.726], [-1.539, 6.22, 4.726], [1.536, 0.892, 4.727], [0.0, 3.553, 4.729], [3.076, 7.107, 5.356], [6.146, 1.783, 5.352], [4.608, 4.445, 5.349], [-3.078, 7.109, 5.347], [-0.001, 1.777, 5.356], [-1.54, 4.442, 5.342], [0.001, 7.108, 5.346], [3.073, 1.783, 5.348], [1.538, 4.44, 5.353], [-1.542, 4.445, 7.226], [0.003, 7.111, 7.236], [6.141, 1.791, 7.246], [-3.079, 7.114, 7.24], [4.601, 4.454, 7.241], [3.068, 1.79, 7.239], [-0.003, 1.778, 7.255], [1.536, 4.442, 7.249], [3.076, 7.112, 7.258], [7.684, 2.675, 7.87], [-3.079, 5.331, 7.849], [-1.534, 8.004, 7.849], [-0.006, 5.33, 7.86], [4.598, 2.684, 7.876], [6.15, 0.016, 7.875], [-4.613, 7.996, 7.891], [3.064, 5.337, 7.894], [1.532, 2.668, 7.89], [7.678, 2.677, 9.763], [-1.527, 8.01, 9.74], [-3.076, 5.331, 9.733], [-0.007, 5.328, 9.747], [4.585, 2.702, 9.778], [6.153, 0.03, 9.776], [3.051, 5.347, 9.818], [-4.607, 7.991, 9.827], [1.528, 2.664, 9.811], [0.005, 7.102, 10.373], [-3.042, 7.094, 10.355], [-1.54, 4.453, 10.397], [6.126, 1.815, 10.406], [4.619, 4.475, 10.422], [3.079, 1.778, 10.42], [3.056, 7.131, 10.441], [-0.028, 1.789, 10.439], [1.506, 4.445, 10.435], [5.873, 2.003, 12.744], [8.931, 1.891, 12.836], [0.466, 6.804, 12.703], [-2.228, 6.763, 12.614], [4.778, 5.138, 12.759], [3.078, 7.202, 12.891], [3.153, 1.562, 12.848], [1.363, 4.273, 12.861], [-1.458, 4.299, 12.895], [0.795, -0.114, 14.148], [3.43, 3.544, 14.417], [5.906, 0.349, 14.716], [7.186, 2.66, 14.83], [-0.728, 6.524, 14.975], [1.087, 2.303, 15.065], [4.071, 5.868, 15.237], [8.488, 0.617, 16.119], [6.564, 4.977, 15.876], [3.496, 1.118, 15.58], [1.304, 4.892, 15.528], [4.654, 3.361, 16.764], [1.835, 7.081, 16.87], [-0.535, 3.58, 17.115], [-3.013, 7.506, 16.775], [6.683, 1.846, 17.471], [4.245, 5.933, 17.861], [1.998, 2.209, 17.602], [-0.701, 6.205, 17.576], [1.836, 4.701, 18.435], [4.315, 0.852, 18.195], [6.611, 4.773, 18.957], [9.068, 1.033, 18.826], [4.227, 3.525, 19.353], [2.378, 7.48, 19.363], [-0.336, 3.697, 19.788], [-2.467, 7.611, 19.372], [-0.024, 6.468, 20.09], [1.948, 2.307, 20.314], [4.622, 6.29, 20.461], [6.508, 2.076, 20.128], [2.137, 5.131, 21.044], [4.301, 0.979, 21.067], [6.34, 4.689, 21.818], [9.418, 0.749, 21.578]]}}], "notes_on_the_results": {"notes": ["the search could add or remove atoms at the chemical potentials given, as if from a reservoir, and the interface energy includes what that gained; had the two crystals been their only source, with pure elements left over, the same cells would give 1.76 J/m², or less if those elements reacted in turn", "in cell 2 the thin contact has sheared, changed its structure or lost its order, as most atoms in its middle have left its crystal's sites, and the interface energy includes what that gained"]}, "run_times": ["structure search with the learned potential PET-MAD, 3 runs (158 to 210 atoms): 685 to 911 s each on 16 vCPUs (AMD EPYC).", "r²SCAN relaxation in our DFT code, 3 runs (158 to 210 atoms): 198 to 414 s each on 16 vCPUs (AMD EPYC).", "r²SCAN single point in our DFT code (181 atoms): 1,849 s on 16 vCPUs (Intel Xeon).", "r²SCAN single point in our DFT code, 2 runs (158 to 210 atoms): 191 to 266 s each on 16 vCPUs (AMD EPYC)."]}